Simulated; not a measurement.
{"conductor": "NiAl (CsCl type)", "boundary": "Σ33 (441)[1-10] symmetric tilt boundary", "disorientation_deg": 20.1, "series": ["The resistance of grain boundaries in NiAl (CsCl type): symmetric tilt about [1-10]", "The resistance of the Σ33 (441)[1-10] symmetric tilt boundary in cubic conductors"], "method": "Landauer transmission at zero bias between two semi-infinite perfect crystals, from plane-wave PAW DFT in our DFT code, in r²SCAN, PBEsol and LAK (the meta-GGA of Lebeda, Aschebrock and Kümmel), all on one structure. The junction's potential comes from a slab of 214 atoms, with about 15 Å or more of each crystal, k-points that span 38 Å or more, a Gaussian smearing of 0.1 eV and no search for lower electronic states. The program then solved that slab again with Fermi–Dirac occupations at 300 K, on k-points that it chose for an error of 1% in the resistance (200 inequivalent ones in r²SCAN, where the table of runs counts the first run's). Each crystal's potential comes from a bulk run of its own. The plane waves fade out smoothly around 480 eV in r²SCAN, 360 eV in PBEsol and 570 eV in LAK. The conductance per area, G, is averaged over the electrons' energies at 300 K, with the atoms at rest, and is summed over 557 inequivalent k-points in r²SCAN, which the program refined. With G₁ and G₂ the perfect crystals' ballistic conductances, the specific resistance is 1/G − (1/G₁ + 1/G₂)/2, a formula that takes the arriving electrons' directions to be randomised. 1 fΩ m² is 10⁻¹⁵ Ω m².", "structure_found_by": "The clean boundary is flat, ordered and at 0 K. 1,587 trials on interatomic potentials, ranked by the learned potential PET-MAD, proposed its forms, at the crystal's own composition. r²SCAN relaxed the best in a periodic bicrystal, whose boundaries are about 12 Å apart, and this is the lowest that ended soundly, or the simplest that ties with it. It was then set between two perfect crystals at r²SCAN's lattice, which were held at the offset of that bicrystal's grains, and r²SCAN relaxed the 24 Å between them again, in a slab with about 7 Å or more of each.", "tests": "On 15 ordered grain boundaries in 11 conductors, 25 Å of each crystal in the slab changed the resistance by at most 0.5%. Relaxing a region about 10 Å thicker around each of those boundaries changed its resistance by at most 2%. As a second code, SIESTA with TBtrans repeated 200 of our smaller ordered boundaries in PBEsol, on the same structures and by the same formula. Of those, 95 had a guest, and 183 were drawn at random. It gave no result on 2 more. Our DFT code's whole resistance differed from SIESTA's by a median 1.3%, and by at most 20%.", "lab_check": "We found no usable measurement of the resistance of a boundary or fault in such a compound. On elemental metals' clean boundaries this method missed its lab check, as in earlier studies, since real polycrystals resisted up to several times as much.", "results": {"r²SCAN": {"specific_resistance_fOhm_m2": 0.54, "conductance_per_fOhm_m2": 0.667, "perfect_crystal's_ballistic_conductance_per_fOhm_m2": 1.04, "percent_of_channels_reflected": 36.0, "program's_estimate_of_the_k_sum's_error_in_the_conductance_percent": 0.7}, "PBEsol": {"specific_resistance_fOhm_m2": 0.531, "conductance_per_fOhm_m2": 0.6726, "perfect_crystal's_ballistic_conductance_per_fOhm_m2": 1.05, "percent_of_channels_reflected": 35.7, "program's_estimate_of_the_k_sum's_error_in_the_conductance_percent": 0.7}, "LAK": {"specific_resistance_fOhm_m2": 0.556, "conductance_per_fOhm_m2": 0.6592, "perfect_crystal's_ballistic_conductance_per_fOhm_m2": 1.04, "percent_of_channels_reflected": 36.7, "program's_estimate_of_the_k_sum's_error_in_the_conductance_percent": 0.7}}, "range_across_methods_as_percent_of_their_mean": 4.7, "resistivity_that_one_such_boundary_across_a_line_every_10_nm_would_add_uOhm_cm": {"r²SCAN": 5.4, "PBEsol": 5.31, "LAK": 5.56}, "copper_calculated_likewise": {"boundary": "Σ5 (210)[001] symmetric tilt boundary", "specific_resistance_fOhm_m2": {"r²SCAN": 0.142, "PBEsol": 0.14, "LAK": 0.146}, "this_boundary's_over_that": {"r²SCAN": 3.8, "PBEsol": 3.8, "LAK": 3.8}}, "the_boundary": {"about": "In r²SCAN, for the clean boundary in the periodic bicrystal. A bond joins unlike atoms within 3.1 Å. An atom is disturbed if its neighbours lie, as a root mean square, over a tenth of the shortest bond from their places in either grain.", "lattice_constants_A": [2.864, 2.864, 2.864], "energy_J_m2": 1.355, "excess_volume_A3_per_A2": 0.28, "repeat's_area_A2": 47.1, "the_boundary's_plane_is": "no mirror or glide plane", "disturbed_atoms_per_nm2": 44.6, "net_bonds_missing_per_nm2": 12.7, "shortest_distances_A": {"bicrystal": {"Al–Al": 2.57, "Al–Ni": 2.27, "Ni–Ni": 2.31}, "bulk": {"Al–Al": 2.86, "Al–Ni": 2.48, "Ni–Ni": 2.86}}}, "its_electrons": {"method": "r²SCAN", "percent_reflected_at_0.15_eV_below_the_Fermi_level_at_it_and_0.15_eV_above": [35, 36, 37]}, "structure": {"repeat_in_the_plane_A": [[4.05, 0.0, 0.0], [2.025, 11.6327, 0.0]], "lower_crystal": {"fills_the_heights_below_A": -0.141, "vectors_A": [[4.05, 0.0, 0.0], [-2.025, 11.6327, 0.0], [0.0, -2.82, 0.4985]], "atoms_A": [["Ni", 2.107, 2.252, 3.473], ["Al", 2.107, 1.194, 5.716]]}, "atoms_between_A": [["Ni", 4.132, 10.363, -0.018], ["Al", 2.107, 8.951, 0.232], ["Ni", 4.131, 7.545, 0.48], ["Al", 2.107, 6.135, 0.724], ["Ni", 4.132, 4.724, 0.987], ["Al", 2.108, 3.311, 1.228], ["Ni", 4.132, 1.899, 1.486], ["Al", 2.108, 0.486, 1.732], ["Ni", 2.109, 10.708, 1.978], ["Al", 4.134, 9.303, 2.23], ["Ni", 2.108, 7.9, 2.475], ["Al", 4.135, 6.498, 2.723], ["Ni", 2.111, 5.092, 2.961], ["Al", 4.135, 3.67, 3.216], ["Ni", 2.11, 2.246, 3.471], ["Al", 4.135, 0.827, 3.724], ["Ni", 4.137, 11.046, 3.98], ["Al", 2.112, 9.654, 4.237], ["Ni", 4.138, 8.259, 4.488], ["Al", 2.111, 6.854, 4.724], ["Ni", 4.135, 5.447, 4.952], ["Al", 2.11, 4.022, 5.189], ["Ni", 4.136, 2.598, 5.433], ["Al", 2.11, 1.178, 5.708], ["Ni", 2.111, 11.405, 5.988], ["Al", 4.136, 10.014, 6.257], ["Ni", 2.113, 8.62, 6.507], ["Al", 4.138, 7.193, 6.721], ["Ni", 2.102, 5.775, 6.946], ["Al", 4.132, 4.347, 7.166], ["Ni", 2.108, 2.947, 7.402], ["Al", 4.131, 1.593, 7.675], ["Ni", 2.104, 0.166, 7.995], ["Al", 2.108, 10.36, 8.31], ["Ni", 4.145, 8.946, 8.502], ["Al", 2.142, 7.531, 8.712], ["Ni", 4.147, 6.041, 8.89], ["Al", 2.101, 4.664, 9.129], ["Ni", 4.123, 3.413, 9.527], ["Al", 2.088, 2.029, 9.688], ["Ni", 4.108, 0.698, 9.864], ["Al", 4.105, 10.677, 10.208], ["Al", 4.271, 7.666, 10.619], ["Ni", 2.245, 6.247, 10.75], ["Ni", 2.263, 8.976, 10.857], ["Ni", 2.086, 3.82, 11.582], ["Ni", 2.051, 0.999, 11.807], ["Al", 4.083, 2.436, 11.812], ["Al", 2.049, 11.189, 11.855], ["Al", 4.099, 5.356, 12.107], ["Ni", 1.72, 7.175, 12.798], ["Al", 3.812, 8.468, 13.023], ["Ni", 1.864, 9.677, 13.559], ["Al", 3.976, 11.128, 13.685], ["Ni", 3.99, 0.915, 13.807], ["Al", 1.97, 2.357, 13.849], ["Ni", 3.982, 3.735, 14.071], ["Al", 1.951, 5.139, 14.206], ["Ni", 3.945, 6.486, 14.581], ["Al", 1.92, 7.873, 15.066], ["Ni", 3.945, 9.342, 15.319], ["Al", 1.934, 10.837, 15.608], ["Ni", 1.933, 0.671, 15.79], ["Al", 3.964, 2.038, 15.954], ["Ni", 1.941, 3.435, 16.116], ["Al", 3.971, 4.789, 16.372], ["Ni", 1.953, 6.117, 16.669], ["Al", 3.963, 7.549, 16.963], ["Ni", 1.937, 9.004, 17.22], ["Al", 3.961, 10.46, 17.505], ["Ni", 3.961, 0.286, 17.763], ["Al", 1.938, 1.677, 17.982], ["Ni", 3.964, 3.061, 18.198], ["Al", 1.94, 4.435, 18.44], ["Ni", 3.964, 5.813, 18.697], ["Al", 1.94, 7.238, 18.938], ["Ni", 3.967, 8.658, 19.197], ["Al", 1.94, 10.087, 19.459], ["Ni", 3.965, 11.519, 19.724], ["Al", 3.965, 1.295, 19.979], ["Ni", 1.94, 2.695, 20.223], ["Al", 3.964, 4.093, 20.458], ["Ni", 1.937, 5.497, 20.699], ["Al", 3.965, 6.908, 20.94], ["Ni", 1.941, 8.316, 21.194], ["Al", 3.966, 9.731, 21.444], ["Ni", 1.941, 11.144, 21.703], ["Al", 1.942, 0.924, 21.961], ["Ni", 3.967, 2.338, 22.212], ["Al", 1.942, 3.748, 22.457], ["Ni", 3.968, 5.156, 22.691], ["Al", 1.942, 6.561, 22.948], ["Ni", 3.967, 7.97, 23.189], ["Al", 1.943, 9.379, 23.442]], "upper_crystal": {"fills_the_heights_above_A": 23.573, "vectors_A": [[-4.05, 0.0, 0.0], [2.025, -11.6327, 0.0], [0.0, 2.82, 0.4985]], "atoms_A": [["Ni", 3.968, 9.381, 15.223], ["Al", 3.968, 10.438, 17.466]]}}, "run_times": ["r²SCAN relaxation between two leads, in our DFT code (150 atoms): 23 s on one H200.", "r²SCAN transmission in our DFT code (214 atoms): 613 s on one H200.", "PBEsol transmission in our DFT code (214 atoms): 427 s on one H200.", "LAK transmission in our DFT code (214 atoms): 1,554 s on one H200."]}